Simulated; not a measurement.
{"formula": "Cs2Rb3Br5", "space_group": "C2/m", "property": "point defect", "of": {"defect": "Ba on Rb's site", "site": ["Rb", "2a", 0, 0, 0]}, "method": {"name": "HSE06 supercell at one k-point, with the atoms held where r²SCAN+rVV10 left them after a search in PBEsol, and corrected for its size", "program": "VASP 6.6.1, with our DFT code for the band gap and the permittivities, and pydefect 0.10.1 for the correction"}, "notes": ["Charges from +1 to −1 were calculated, in a supercell of 50 atoms whose images lie 12.7 Å apart. There, at one mean-value k-point, away from Γ, VASP relaxed eleven defect structures with PBEsol, and then, with r²SCAN+rVV10, the best at each charge that the defect held. A relaxation stops, often at its first step in the second functional, once it is predicted to gain under 4 meV more in the first or 8 meV in the second, and that gain is counted. One that runs out of steps may have up to 50 meV left. The size correction (after Kumagai and Oba) uses a static permittivity of 4.7 to 5.9 by axis. Of two sites it is on the one that is lowest at a charge of +1, by 0.26 eV in PBEsol. Its other charges were started only there, and on another site its levels may differ.", "Only the nearest neighbours are listed, so longer bonds may be left out.", "The remaining notes are on the crystal's structure and ground state.", "The gap of a halide in r²SCAN+rVV10 is typically 25 to 35% too narrow, by our tests."], "caution": "Some of these results are doubtful; see the notes after them.", "values": {"host_band_gap_eV": 5.2, "stable_charges": [1, 0], "transition_levels": [{"charges": "+1/0", "above_valence_band_eV": 4.99, "below_conduction_band_eV": 0.21, "kind": "shallow donor"}]}, "structure": {"cell": {"a": 17.857, "b": 4.737, "c": 12.73, "beta": 126.7}, "sites": [["Cs", "4i", 0.17, 0, 0.7689], ["Rb", "2a", 0, 0, 0], ["Rb", "4i", 0.3864, 0, 0.6265], ["Br", "2d", 0, 0.5, 0.5], ["Br", "4i", 0.2076, 0, 0.3034], ["Br", "4i", 0.4027, 0, 0.0834]], "relaxed_in": "r²SCAN+rVV10", "starting_structure": "a calculated one from the Alexandria database"}, "ground_state": {"method": "r²SCAN+rVV10", "program": "our DFT code", "energy_above_hull_meV_per_atom": 54, "magnetic_order": "none"}, "notes_on_the_results": {"notes": ["VASP then ran HSE06 on two of the defect's structures and on the perfect cell, with the atoms held. Those are the states that were stable in r²SCAN or might become so, and the hybrid hasn't tested any other charge. The valence-band top is the perfect cell's highest level, moved by r²SCAN's step from its k-point to the true top, and the gap of 5.2 eV is HSE06's by our DFT code.", "As the Fermi level rises through the gap, the defect's charge goes from +1 to 0. (+1/0) is shallow: no deeper state of its electron was found, and a hydrogen-like model with a calculated band mass of 0.41 free-electron masses binds it by roughly 0.21 eV. No negative state was found to be stable in the gap.", "Counting from the valence-band top, the study from r²SCAN+rVV10's energies, in the same gap, has (+1/0) shallow, about 0.21 eV from the conduction-band bottom by a hydrogen-like model.", "At a charge of +1, it has 6 Br at 3.27 Å, where Rb had 6 Br at 3.40 to 3.46 Å.", "In HSE06 some of the charge is in a band at a charge of 0, so that state is left out.", "At a charge of −1 the extra electrons spread widely from each of the search's usual starting structures that settled in PBEsol, whose conduction band lies too low. So four distorted starting structures were relaxed again at a k-point where that band lies 0.56 eV higher. None gave a settled structure with those electrons localised in the gap. A DX centre isn't ruled out.", "These further numbers aren't settled. A state at a charge of 0 isn't counted, since some of the charge is in a band. If it is counted, then by HSE06's own states, at +1 and 0, (+1/0) lies 0.07 eV below the conduction-band bottom. The energy of so spread an electron depends on the cell. At its one k-point, the perfect crystal's lowest empty level lies 0.32 eV above the conduction-band bottom, and the electron gains up to 0.06 eV by exchange with itself.", "A shallow level's depth isn't the hybrid's own, since the model takes its mass and permittivity from the study in r²SCAN. HSE06 often makes so wide a gap too narrow, by a few tenths of an eV or, in the widest, by over 2 eV, so levels may lie further from one edge or both than is given, and one just inside the true gap may be missed."], "on_the_method": {"known_error": "Twenty donors' levels were 0.13 eV from measured ones on average, but the eight deeper than 0.1 eV were 0.3 off and the worst 1.2."}}, "run_times": {"this_property": ["Our DFT code, r²SCAN single point, 2 runs (10 atoms): 9 s (24 k-points) and 19 s (108 k-points) on 4 vCPUs (Intel Xeon).", "Our DFT code, r²SCAN single point with band energies (10 atoms, 24 k-points, bands at 74 k-points): 11 s on 16 vCPUs (Intel Xeon).", "Our DFT code, r²SCAN single point with band energies, 2 runs (10 atoms): 12 s (24 k-points, bands at 5 k-points) and 12 s (54 k-points, bands at 4 k-points) on 4 vCPUs (Intel Xeon).", "Our DFT code, HSE06 single point (10 atoms, 24 k-points): 62 s on 16 vCPUs (Intel Xeon).", "Our DFT code, r²SCAN DFPT Γ-point phonons, permittivity and Born charges with their ground state (10 atoms, 24 k-points, further k-points of its own for the field's response): 27 s on 16 vCPUs (Intel Xeon).", "pydefect, finite-size charge corrections, 11 runs: 1 to 3 s each on 4 vCPUs (AMD EPYC), summing to 21 s.", "Its runs, timed or not, include those on the perfect crystal, and the semilocal search for the defect's structures."]}}